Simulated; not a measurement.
{"formula": "MnCo2", "space_group": "I4/mmm", "property": "orbital make-up of the electronic states", "method": {"name": "r²SCAN, with Löwdin's projections of the states", "program": "our DFT code", "known_error": "In our tests on 61 crystals, our DFT code and VASP agreed within 0.05 eV on a centre and 1 point on a share nine times in ten, but another choice of orbitals often changes a share by 10 to 60% of itself, and typically moves a centre by 0.1 eV, or by 0.3 for an early metal's d and 0.7 for a metal's p."}, "notes": ["Our DFT code projects the states on free atoms' orbitals, made orthogonal by Löwdin's method, and our own script averages over energy, so counts and shares are approximate.", "A shell's centre is the mean energy of the middle 80% of its filled states, over all its element's atoms, and its marks are the means around their 10% and 90% points. Its count includes its share of the bonds, so a formally empty shell has one too.", "Energies are from the Fermi level, and states are counted down to −12 eV. A shell may have gaps between its marks, so its centre is a mean and needn't be a level. Weight in a distant band can pull a mark far out, and the centre too.", "Densities of states are of both spins, and are converged to about 5%, except beside narrow peaks and in dips. Those at the Fermi level are averaged over about 0.1 eV, so beside a steep edge they take in its tail.", "The rest of the states lies in shells that aren't named, such as most elements' outer s, or in no orbital, as between the atoms. Most metals' empty p shells aren't projected on, so their neighbours' counts and shares take in part of that weight.", "The remaining notes are on the crystal's structure and ground state.", "r²SCAN puts the magnetic metals Cr, Fe and Co too low in energy beside many of their compounds, so one that has been made can seem unstable, most of all where that element is among its competing phases.", "r²SCAN can give a metal moments that are too large, or that the real one lacks, and can choose the wrong order.", "r²SCAN's large moments on Mn made several metals' volumes over 5% too large in our tests."], "caution": "The crystal's structure or ground state is in some doubt; see the notes after the results.", "structure": {"cell": {"a": 2.853, "c": 8.674}, "sites": [["Mn", "2a", 0, 0, 0], ["Co", "4e", 0, 0, 0.3243]], "relaxed_in": "r²SCAN", "starting_structure": "a calculated one from the Alexandria database"}, "values": {"filled_shells": {"Mn 3d": {"electrons_per_atom": 5.8, "centre_eV": -2.19, "lower_mark_eV": -4.4, "upper_mark_eV": -0.9}, "Co 3d": {"electrons_per_atom": 7.7, "centre_eV": -2.76, "lower_mark_eV": -4.7, "upper_mark_eV": -1.1}}, "states_at_the_fermi_level_per_eV_per_atom": 0.34, "mean_states_per_eV_per_atom_in_ranges_from_the_fermi_level": {"−1.5 to 0 eV": 1.18, "−0.3 to 0 eV": 0.45, "0 to 0.3 eV": 0.38, "0 to 1.5 eV": 0.7}, "shares_at_the_fermi_level_percent": {"Co 3d": 63, "Mn 3d": 17, "the rest": 19}, "states_at_the_fermi_level_per_eV_per_atom_of_its_element": {"Mn 3d": 0.17, "Co 3d": 0.32}}, "ground_state": {"method": "r²SCAN", "program": "our DFT code", "energy_above_hull_meV_per_atom": 13, "magnetic_order": "ferromagnetic"}, "notes_on_the_results": {"notes": ["Within 1.5 eV of the Fermi level the density of states, per eV and atom and averaged over about 0.1 eV, is highest (2.19) at −1.30 eV. It stays above half of that from −2.88 to −0.73 eV, which reaches beyond those 1.5 eV. Within 1.5 eV of the Fermi level it is lowest (0.33) at +0.05 eV.", "The remaining notes are on the crystal's structure and ground state.", "The crystal lies 13 meV per atom above another structure of this formula, one from our own calculations in space group Cmmm."]}, "run_times": {"this_property": ["Our DFT code, r²SCAN single point with density of states (3 atoms, 13×13×13 k-mesh, 24×24×24 k-mesh for the density of states, spin-polarised): 14 s on 16 vCPUs (AMD EPYC)."]}}